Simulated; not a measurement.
{"formula": "Mn3CoB4", "space_group": "Pm", "property": "electric field gradients and quadrupole couplings", "method": {"name": "r²SCAN", "program": "dft", "known_error": "In our tests on 74 crystals, none a known magnet or with a U, 83 quadrupole couplings lay typically 10% from the measured ones, but small ones can be far off, and in four salts with nearly degenerate d orbitals Fe's Mössbauer splittings were mostly 1.6 to 3 times too large."}, "notes": ["The gradients are for atoms at rest. Vzz is the tensor's principal value of largest size. A coupling is the size of eQVzz/h, for the isotope's tabulated quadrupole moment Q (Stone, IAEA, INDC(NDS)-0833, 2021). A site's number counts its element's sites in the structure's order.", "The gradients are those of the magnetic state, whose order, uneven filling of the orbitals or slight distortion can give a site a gradient or an asymmetry that the structure's symmetry forbids. Where it makes a site's atoms differ, the largest is given. An NQR line leaves out the hyperfine field of that order, which would split it.", "The remaining notes are on the crystal's structure and ground state.", "r²SCAN puts the magnetic metals Cr, Fe and Co too low in energy beside many of their compounds, so one that has been made can seem unstable, most of all where that element is among its competing phases.", "r²SCAN can give a metal moments that are too large, or that the real one lacks, and can choose the wrong order."], "caution": "Some of these results are doubtful; see the notes after them.", "values": {"sites": {"Mn1": {"Vzz_1e21_V_per_m2": -1.89, "asymmetry": 0.7, "isotope": "55Mn", "quadrupole_coupling_size_MHz": 15.0, "highest_NQR_line_MHz": 4.18}, "Mn2": {"Vzz_1e21_V_per_m2": -0.84, "asymmetry": 0.95, "isotope": "55Mn", "quadrupole_coupling_size_MHz": 6.71, "highest_NQR_line_MHz": 1.79}, "Mn3": {"Vzz_1e21_V_per_m2": 2.47, "asymmetry": 0.38, "isotope": "55Mn", "quadrupole_coupling_size_MHz": 19.7, "highest_NQR_line_MHz": 5.75}, "Co": {"Vzz_1e21_V_per_m2": -4.58, "asymmetry": 0.49, "isotope": "59Co", "quadrupole_coupling_size_MHz": 46.5, "highest_NQR_line_MHz": 9.71}, "B1": {"Vzz_1e21_V_per_m2": -0.07, "asymmetry": 0.36, "Vzz_axis": "at 61° to its shortest bond (to B)", "isotope": "11B", "quadrupole_coupling_size_MHz": 0.073, "highest_NQR_line_MHz": 0.037}, "B2": {"Vzz_1e21_V_per_m2": -0.31, "asymmetry": 0.78, "Vzz_axis": "at 63° to its shortest bond (to B)", "isotope": "11B", "quadrupole_coupling_size_MHz": 0.302, "highest_NQR_line_MHz": 0.166}, "B3": {"Vzz_1e21_V_per_m2": 0.29, "asymmetry": 0.11, "Vzz_axis": "at 55° to its shortest bond (to B)", "isotope": "11B", "quadrupole_coupling_size_MHz": 0.283, "highest_NQR_line_MHz": 0.142}, "B4": {"Vzz_1e21_V_per_m2": 0.23, "asymmetry": 0.67, "Vzz_axis": "at 63° to its shortest bond (to B)", "isotope": "11B", "quadrupole_coupling_size_MHz": 0.23, "highest_NQR_line_MHz": 0.123}}}, "structure": {"cell": {"a": 4.052, "b": 2.979, "c": 5.414, "beta": 90.5}, "sites": [["Mn", "1a", 0, 0, 0], ["Mn", "1a", 0.2516, 0, 0.5003], ["Mn", "1b", 0.4935, 0.5, 0.8519], ["Co", "1b", 0.754, 0.5, 0.352], ["B", "1a", 0.4966, 0, 0.1486], ["B", "1a", 0.7571, 0, 0.6363], ["B", "1b", 0.2605, 0.5, 0.217], ["B", "1b", 0.9886, 0.5, 0.7064]], "relaxed_in": "r²SCAN", "starting_structure": "a calculated one from the Open Quantum Materials Database"}, "ground_state": {"method": "r²SCAN", "program": "dft", "energy_above_hull_meV_per_atom": 38, "magnetic_order": "ferromagnetic"}, "notes_on_the_results": {"notes": ["By Löwdin's projections, B2's p orbital along the axis of Vzz holds 0.97 electrons, and the two across it 0.90 each on average; B3's p orbital along the axis of Vzz holds 0.93 electrons, and the two across it 0.92 each on average; B4's p orbital along the axis of Vzz holds 0.93 electrons, and the two across it 0.93 each on average. These counts move charge from anions to cations, so they compare only between sites with like neighbours, and to about 0.03 electron. In our tests an imbalance of under 0.2 electron followed the gradient poorly.", "At Mn1, Mn2, Mn3 and Co, a coarser mesh of k-points may change the gradient by up to a quarter, or by 0.04 × 10²¹ V/m² where it is small.", "Where the asymmetry is near 1, Vzz's sign and axis say little."]}, "run_times": {"this_property": ["r²SCAN single point with electric field gradients, 2 runs (8 atoms, spin-polarised): 93 s (2,808 k-points) and 2.6 min (5,852 k-points) on 16 vCPUs (AMD EPYC).", "r²SCAN single point (8 atoms, 1,296 k-points, spin-polarised): 51 s on 16 vCPUs (AMD EPYC).", "Together these used 79 vCPU-minutes."]}}